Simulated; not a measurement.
{"formula": "Pr2O2(CN2)", "space_group": "P-3m1", "property": "band gap under pressure", "method": {"name": "r²SCAN, from cells of slightly less and more volume with the shape and atoms relaxed, at 0 K", "program": "our DFT code", "known_error": "In our tests of r²SCAN on nine mostly stiff crystals without moments, the gap's dE/d ln V was on average 1.0 eV from the measured one and its dE/dP 7 meV per GPa, though a soft crystal's error per GPa can be many times that; none of those tests used our PAW files with 4f in the core."}, "notes": ["With 4f held in the core, the band edges are those of the other electrons, and the real crystal may have a 4f level between them.", "The remaining notes are on the crystal's structure and ground state.", "Pr is calculated as trivalent, with its 4f electrons held in the core, so their moment and levels are left out. Its PAW file is pslibrary's, regenerated with an added f projector that was set by agreement with VASP.", "Pr's filled 4f level can really lie above the anions' bands, and narrow the gap greatly.", "The gap in r²SCAN is usually too narrow, unless a real 4f level lies inside it."], "caution": "Some of these results are doubtful; see the notes after them.", "structure": {"cell": {"a": 3.949, "c": 8.386}, "sites": [["Pr", "2d", "1/3", "2/3", 0.3184], ["C", "1a", 0, 0, 0], ["O", "2d", "1/3", "2/3", 0.6037], ["N", "2c", 0, 0, 0.1465]], "relaxed_in": "r²SCAN", "starting_structure": "a calculated one from the Materials Project"}, "values": {"gap_slope_with_pressure_meV_per_GPa": null, "gap_slope_with_log_volume_eV": null, "least_direct_gap_slope_with_log_volume_eV": -1.5, "hydrostatic_bulk_modulus_GPa": 113}, "ground_state": {"method": "r²SCAN", "program": "our DFT code", "energy_above_hull_meV_per_atom": 0, "band_gap_eV": 4.08, "magnetic_order_without_4f_moments": "none"}, "notes_on_the_results": {"notes": ["With 2% less and more volume (steps of 0.02 in ln V), and the shape and atoms relaxed, the pressure changes by +2.36 and −2.15 GPa, which is a bulk modulus of 113 GPa. Each 1% of volume changes a by 0.36% and c by 0.28%.", "The r²SCAN gap changes by +29 meV when squeezed and by −88 meV when stretched. Those make no single slope, as the bottom of the conduction bands moves to another k-point when stretched. The squeezed side alone gives a dE/d ln V of −1.44 eV and the stretched side −4.40, and neither counts as a result.", "The least direct gap changes by +30 meV when squeezed and by −31 meV when stretched, so its dE/d ln V is −1.50 eV and its dE/dP is 13.3 meV per GPa."]}, "run_times": {"this_property": ["Our DFT code, r²SCAN relaxation in a fixed cell, 2 runs (7 atoms, 450 k-points, 2 steps): 12 to 15 s each on 4 vCPUs (AMD EPYC).", "Our DFT code, r²SCAN relaxation in a fixed cell, 3 runs (7 atoms, 450 k-points): from 10 s (4 steps) to 10 s (3 steps) on 16 vCPUs (AMD EPYC), summing to 30 s.", "Our DFT code, r²SCAN single point with band energies, 3 runs (7 atoms, 108 k-points): from 8 s (bands at 52 k-points) to 10 s (bands at 53 k-points) on 4 vCPUs (AMD EPYC), summing to 27 s.", "Together these used 12 vCPU-minutes."]}}